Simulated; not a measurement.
{"formula": "BaMg2Sb2", "space_group": "P-3m1", "property": "core-level shift in X-ray photoemission", "of": {"line": "Ba 3d", "reference": "barium, in space group 229"}, "method": {"name": "r²SCAN without spin–orbit coupling, with a core electron taken out of one atom in a supercell of 45 atoms, and the valence electrons relaxed (ΔSCF). Our own script subtracts the reference crystal's result", "program": "VASP 6.6.1, with our DFT code and pydefect 0.10.1 for a charged supercell's images", "known_error": "In our tests on 31 lines of mostly covalent crystals with a gap and no oxygen or halogen, it missed the measured shifts by 0.3 eV on average, usually too high, and by about 0.9 in diamond, AlN and ZnS, while in ionic oxides most shifts were about 1 eV too high."}, "notes": ["The hole leaves the supercell charged. The screening part includes a correction of +0.21 eV for its periodic images, with the electrons' permittivity of 8.7 to 8.9 that our DFT code gives in r²SCAN.", "Counted from the valence band's top, as the known error's measurements of such crystals are too, a shift tells as much of that top as of the atom's charge. Counted from the Fermi level, as most spectra are, the line would lie higher by up to that top's real distance from the conduction band. The top is r²SCAN's, whose error differs between kinds of state, so a small shift between two crystals with unlike tops may be the functional's.", "If the valence band's top is mainly of the p states of Sb, spin–orbit coupling would raise it, and the shift with it, by tenths of an eV.", "A positive shift is a higher binding energy than the reference's. The initial-state part is from the level's depth in the ground state, and the screening part is positive where the hole is screened less well than in the reference. Satellites, vibrations and surfaces are left out.", "The level's depth is from the crystal's own cell, and the screening part from two runs of the supercell with the same settings, with the hole and without. There the hole's atom is a species of its own, and the others may have softer PAW files.", "The reference was calculated at its measured structure.", "The remaining notes are on the crystal's structure and ground state.", "Without spin–orbit coupling, a narrow gap in r²SCAN+rVV10 of a compound of Sb, Te, Hg or Tl can be too wide as well as too narrow.", "With spin–orbit coupling a gap in r²SCAN+rVV10 is usually too narrow, so it needn't be nearer the real one than the gap without."], "caution": "The crystal's structure or ground state is in some doubt; see the notes after the results.", "values": {"binding_energy_from_the_valence_band_top_eV": 780.01, "binding_energy_shift_eV": -0.49, "initial_state_part_eV": -1.45, "screening_part_eV": 0.96, "counted_from": "the valence band's top", "reference_counted_from": "the Fermi level"}, "structure": {"cell": {"a": 4.773, "c": 8.145}, "sites": [["Ba", "1a", 0, 0, 0], ["Mg", "2d", "1/3", "2/3", 0.3764], ["Sb", "2d", "1/3", "2/3", 0.7316]], "relaxed_in": "r²SCAN+rVV10", "starting_structure": "a measured one from the Crystallography Open Database"}, "ground_state": {"method": "r²SCAN+rVV10", "program": "our DFT code", "energy_above_hull_meV_per_atom": 0, "magnetic_order": "none"}, "notes_on_the_results": {"notes": ["The remaining notes are on the crystal's structure and ground state.", "Learned potentials relaxed some other structures of this formula and put them higher, and DFT didn't calculate them, so one may still be lower."]}, "run_times": {"this_property": ["Our DFT code, r²SCAN DFPT permittivity and Born charges with their ground state (5 atoms, 243 k-points, 1,125-point k-mesh for the density and further k-points of its own for the field's response): 19 s on 16 vCPUs (AMD EPYC).", "pydefect, image-charge correction: 1 s on 4 vCPUs (Intel Xeon).", "Its runs, timed or not, include those on its reference."]}}